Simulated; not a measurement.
{"series": "On fluorides and fluorinated surfaces, BF₂Cl hands one Cl to a metal atom, and leaves with one of the surface's halogen atoms", "what_changes": "the surface", "about": "These values are gathered from the members' own records, and the series may have further members that aren't given here. A pair of members is compared in the methods that have both. The methods disagree on it if two put it in opposite orders, each by more than any stated margin, and it's otherwise too close to tell if one is within that margin. Signs are counted likewise. A percentage is null where the mean size is within the margin. Agreement between methods doesn't show that they're right.", "quantities": [{"quantity": "the barrier from the lowest earlier minimum on the surface to the saddle, in eV", "methods_and_checks": [{"for": ["HfF₄(100)", "LaF₃(0001)", "LiF(100)", "fluorinated wurtzite ZnO(10-10), with 11.9 F per nm²"], "about": "A model of a step in thermal atomic layer etching. Materials and reagents are varied systematically, so this pair needn't be a known or workable etch. A star marks what is bound to the surface. Each gas is the one written molecule, though some would condense or form dimers, as those of Al and Ga do strongly. Plane-wave PAW DFT on slabs in the DFT code, with no zero-point terms. A learned potential proposed the structures, r²SCAN+rVV10 converged them, and any other method is a single point on those. This sort missed our check against the temperatures at which chlorosilanes begin to exchange Cl for F on fluoride powders, which tests only an order. Over 14 cases, the path's highest point over the free reagent in r²SCAN+rVV10 put 16 of 22 like pairs (73%) in the measured order, where the mark was 75% and chance gives 50%. No other reagent or sort of surface was tested. Si(CH₃)₄, which doesn't react, lay above SiCl₄ on 5 of the 5 fluorides that have both values, where the mark was 5 of 6. No single step's measured barrier was found. RPBE has no dispersion term, so can put a state that dispersion binds, as it does a large adsorbed molecule, far too high. The methods' agreement is therefore also counted without it. A search with twice the effort and another seed led DFT to a highest saddle or a product over 0.1 eV lower in 8 of 28 repeated cases (by up to 1.19 eV), and to another sort of outcome in 3. On bare oxides alone, it found a lower one in 4 of 7. "}, {"for": ["α-cristobalite SiO₂(101) with 4.9 F per nm²"], "about": "A model of a step in thermal atomic layer etching. Materials and reagents are varied systematically, so this pair needn't be a known or workable etch. A star marks what is bound to the surface. Each gas is the one written molecule, though some would condense or form dimers, as those of Al and Ga do strongly. Plane-wave PAW DFT on slabs in the DFT code, with no zero-point terms. A learned potential proposed the structures, r²SCAN+rVV10 converged them, and any other method is a single point on those. This sort missed our check against the temperatures at which chlorosilanes begin to exchange Cl for F on fluoride powders, which tests only an order. Over 14 cases, the path's highest point over the free reagent in r²SCAN+rVV10 put 16 of 22 like pairs (73%) in the measured order, where the mark was 75% and chance gives 50%. No other reagent or sort of surface was tested. Si(CH₃)₄, which doesn't react, lay above SiCl₄ on 5 of the 5 fluorides that have both values, where the mark was 5 of 6. No single step's measured barrier was found. RPBE has no dispersion term, so can put a state that dispersion binds, as it does a large adsorbed molecule, far too high. The methods' agreement is therefore also counted without it. A value “on a cluster” is a hybrid's on the slab, corrected to the named method on a cluster that is cut from it, and so isn't independent of that hybrid's. A search with twice the effort and another seed led DFT to a highest saddle or a product over 0.1 eV lower in 8 of 28 repeated cases (by up to 1.19 eV), and to another sort of outcome in 3. On bare oxides alone, it found a lower one in 4 of 7. "}], "members": [{"member": "HfF₄(100)", "note": "No reliable value was found."}, {"member": "LaF₃(0001)", "note": "F* + BF₂Cl → Cl* + BF₃. B goes to a bridging F that isn't bonded to that La atom. The B–F bond forms before the path's start. Any barrier on the way into that adduct is unknown. The path starts after a move of one of the surface's F, whose barrier is unknown. In r²SCAN+rVV10 this path's own products lie 0.3 eV above the saddle. Its own record lists a doubt.", "r²SCAN+rVV10": 0.33, "HSE06-D3(BJ)": 0.28, "rev-vdW-DF2": 0.29, "RPBE": 0.14, "ωB97M-V": 0.29}, {"member": "LiF(100)", "note": "F* + BF₂Cl → Cl* + BF₃. B goes to a bridging F that isn't bonded to that Li atom. A learned potential found a lower route with no saddle. The B–F bond forms before the path's start. A rough scan in DFT found no higher saddle on the way into that adduct. In r²SCAN+rVV10 this path's own products lie 0.6 eV above the saddle. Its path's highest saddle is another motion's."}, {"member": "fluorinated wurtzite ZnO(10-10), with 11.9 F per nm²", "note": "F* + BF₂Cl → Cl* + BF₃. B goes to a bridging F of the same Zn atom. It's on the prepared surface, which can rebuild to a lower form. A path with no barrier was found."}, {"member": "α-cristobalite SiO₂(101) with 4.9 F per nm²", "note": "F* + BF₂Cl → Cl* + BF₃. B goes to a terminal F of the same Si atom.", "r²SCAN+rVV10": 1.28, "CCSD(T) on a cluster": 1.47, "HSE06-D3(BJ)": 1.29, "rev-vdW-DF2": 1.24, "RPBE": 1.41, "ωB97M-V": 1.31}], "agreement": {"margin": 0.03, "all methods but RPBE and CCSD(T) on a cluster": {"on_each_member's_sign": {"agree": 2, "disagree": 0}, "on_each_pair's_order": {"agree": 1, "disagree": 0}}, "all methods": {"on_each_member's_sign": {"agree": 2, "disagree": 0}, "on_each_pair's_order": {"agree": 1, "disagree": 0}}, "HSE06-D3(BJ) against r²SCAN+rVV10": {"on_each_member's_sign": {"agree": 2, "disagree": 0}, "on_each_pair's_order": {"agree": 1, "disagree": 0}, "mean_difference": -0.02, "mean_absolute_difference_as_percent_of_the_mean_size": 3.7, "mean_absolute_difference_in_changes_between_members_as_percent_of_their_mean_size": 6.3}, "rev-vdW-DF2 against r²SCAN+rVV10": {"on_each_member's_sign": {"agree": 2, "disagree": 0}, "on_each_pair's_order": {"agree": 1, "disagree": 0}, "mean_difference": -0.04, "mean_absolute_difference_as_percent_of_the_mean_size": 5.0, "mean_absolute_difference_in_changes_between_members_as_percent_of_their_mean_size": 0.0}, "ωB97M-V against r²SCAN+rVV10": {"on_each_member's_sign": {"agree": 2, "disagree": 0}, "on_each_pair's_order": {"agree": 1, "disagree": 0}, "mean_difference": -0.005, "mean_absolute_difference_as_percent_of_the_mean_size": 4.3, "mean_absolute_difference_in_changes_between_members_as_percent_of_their_mean_size": 7.4}, "RPBE against r²SCAN+rVV10": {"on_each_member's_sign": {"agree": 2, "disagree": 0}, "on_each_pair's_order": {"agree": 1, "disagree": 0}, "mean_difference": -0.03, "mean_absolute_difference_as_percent_of_the_mean_size": 19.9, "mean_absolute_difference_in_changes_between_members_as_percent_of_their_mean_size": 33.7}}}, {"quantity": "the largest rise on the whole way from the reactants to the products, any desorption included, in eV", "methods_and_checks": [{"for": ["HfF₄(100)", "LaF₃(0001)", "LiF(100)", "fluorinated wurtzite ZnO(10-10), with 11.9 F per nm²"], "about": "A model of a step in thermal atomic layer etching. Materials and reagents are varied systematically, so this pair needn't be a known or workable etch. A star marks what is bound to the surface. Each gas is the one written molecule, though some would condense or form dimers, as those of Al and Ga do strongly. Plane-wave PAW DFT on slabs in the DFT code, with no zero-point terms. A learned potential proposed the structures, r²SCAN+rVV10 converged them, and any other method is a single point on those. This sort missed our check against the temperatures at which chlorosilanes begin to exchange Cl for F on fluoride powders, which tests only an order. Over 14 cases, the path's highest point over the free reagent in r²SCAN+rVV10 put 16 of 22 like pairs (73%) in the measured order, where the mark was 75% and chance gives 50%. No other reagent or sort of surface was tested. Si(CH₃)₄, which doesn't react, lay above SiCl₄ on 5 of the 5 fluorides that have both values, where the mark was 5 of 6. No single step's measured barrier was found. RPBE has no dispersion term, so can put a state that dispersion binds, as it does a large adsorbed molecule, far too high. The methods' agreement is therefore also counted without it. A search with twice the effort and another seed led DFT to a highest saddle or a product over 0.1 eV lower in 8 of 28 repeated cases (by up to 1.19 eV), and to another sort of outcome in 3. On bare oxides alone, it found a lower one in 4 of 7. "}, {"for": ["α-cristobalite SiO₂(101) with 4.9 F per nm²"], "about": "A model of a step in thermal atomic layer etching. Materials and reagents are varied systematically, so this pair needn't be a known or workable etch. A star marks what is bound to the surface. Each gas is the one written molecule, though some would condense or form dimers, as those of Al and Ga do strongly. Plane-wave PAW DFT on slabs in the DFT code, with no zero-point terms. A learned potential proposed the structures, r²SCAN+rVV10 converged them, and any other method is a single point on those. This sort missed our check against the temperatures at which chlorosilanes begin to exchange Cl for F on fluoride powders, which tests only an order. Over 14 cases, the path's highest point over the free reagent in r²SCAN+rVV10 put 16 of 22 like pairs (73%) in the measured order, where the mark was 75% and chance gives 50%. No other reagent or sort of surface was tested. Si(CH₃)₄, which doesn't react, lay above SiCl₄ on 5 of the 5 fluorides that have both values, where the mark was 5 of 6. No single step's measured barrier was found. RPBE has no dispersion term, so can put a state that dispersion binds, as it does a large adsorbed molecule, far too high. The methods' agreement is therefore also counted without it. A value “on a cluster” is a hybrid's on the slab, corrected to the named method on a cluster that is cut from it, and so isn't independent of that hybrid's. A search with twice the effort and another seed led DFT to a highest saddle or a product over 0.1 eV lower in 8 of 28 repeated cases (by up to 1.19 eV), and to another sort of outcome in 3. On bare oxides alone, it found a lower one in 4 of 7. "}], "members": [{"member": "HfF₄(100)", "note": "F* + BF₂Cl → Cl* + BF₃. B goes to a terminal F of the same Hf atom. The B–F bond forms before the path's start. Any barrier on the way into that adduct is unknown. In r²SCAN+rVV10 this path's own products lie 0.3 eV above the saddle. In r²SCAN+rVV10 it is the leaving molecule's desorption (with any later settling of the surface), after the exchange, from the most strongly bound state that a separate search found, into which no path was calculated. Along the path alone it's 0.48 eV.", "r²SCAN+rVV10": 0.95, "HSE06-D3(BJ)": 0.64, "rev-vdW-DF2": 0.5, "RPBE": 0.67, "ωB97M-V": 0.88}, {"member": "LaF₃(0001)", "note": "F* + BF₂Cl → Cl* + BF₃. B goes to a bridging F that isn't bonded to that La atom. The B–F bond forms before the path's start. Any barrier on the way into that adduct is unknown. The path starts after a move of one of the surface's F, whose barrier is unknown. In r²SCAN+rVV10 this path's own products lie 0.3 eV above the saddle. In r²SCAN+rVV10 it is the leaving molecule's desorption (with any later settling of the surface), after the exchange, from the most strongly bound state that a separate search found, into which no path was calculated. Along the path alone it's 0.59 eV. Its own record lists a doubt.", "r²SCAN+rVV10": 1.36, "HSE06-D3(BJ)": 1.25, "rev-vdW-DF2": 1.07, "RPBE": 0.38, "ωB97M-V": 1.33}, {"member": "LiF(100)", "note": "F* + BF₂Cl → Cl* + BF₃. B goes to a bridging F that isn't bonded to that Li atom. A learned potential found a lower route with no saddle. The B–F bond forms before the path's start. A rough scan in DFT found no higher saddle on the way into that adduct. In r²SCAN+rVV10 this path's own products lie 0.6 eV above the saddle. Its path ends far above the lowest product."}, {"member": "fluorinated wurtzite ZnO(10-10), with 11.9 F per nm²", "note": "F* + BF₂Cl → Cl* + BF₃. B goes to a bridging F of the same Zn atom. It's on the prepared surface, which can rebuild to a lower form. A path with no barrier was found. The rise from the adsorbed complex is unknown."}, {"member": "α-cristobalite SiO₂(101) with 4.9 F per nm²", "note": "F* + BF₂Cl → Cl* + BF₃. B goes to a terminal F of the same Si atom.", "r²SCAN+rVV10": 1.28, "CCSD(T) on a cluster": 1.47, "HSE06-D3(BJ)": 1.29, "rev-vdW-DF2": 1.24, "RPBE": 1.57, "ωB97M-V": 1.31}], "agreement": {"margin": 0.03, "all methods but RPBE and CCSD(T) on a cluster": {"on_each_member's_sign": {"agree": 3, "disagree": 0}, "on_each_pair's_order": {"agree": 2, "disagree": 1}}, "all methods": {"on_each_member's_sign": {"agree": 3, "disagree": 0}, "on_each_pair's_order": {"agree": 1, "disagree": 2}}, "HSE06-D3(BJ) against r²SCAN+rVV10": {"on_each_member's_sign": {"agree": 3, "disagree": 0}, "on_each_pair's_order": {"agree": 2, "disagree": 1}, "mean_difference": -0.137, "mean_absolute_difference_as_percent_of_the_mean_size": 12.0, "mean_absolute_difference_in_changes_between_members_as_percent_of_their_mean_size": 78.0}, "rev-vdW-DF2 against r²SCAN+rVV10": {"on_each_member's_sign": {"agree": 3, "disagree": 0}, "on_each_pair's_order": {"agree": 2, "disagree": 1}, "mean_difference": -0.26, "mean_absolute_difference_as_percent_of_the_mean_size": 21.7, "mean_absolute_difference_in_changes_between_members_as_percent_of_their_mean_size": 100.0}, "ωB97M-V against r²SCAN+rVV10": {"on_each_member's_sign": {"agree": 3, "disagree": 0}, "on_each_pair's_order": {"agree": 2, "disagree": 0, "too_close_to_tell": 1}, "mean_difference": -0.0233, "mean_absolute_difference_as_percent_of_the_mean_size": 3.6, "mean_absolute_difference_in_changes_between_members_as_percent_of_their_mean_size": 24.4}, "RPBE against r²SCAN+rVV10": {"on_each_member's_sign": {"agree": 3, "disagree": 0}, "on_each_pair's_order": {"agree": 1, "disagree": 2}, "mean_difference": -0.323, "mean_absolute_difference_as_percent_of_the_mean_size": 43.2, "mean_absolute_difference_in_changes_between_members_as_percent_of_their_mean_size": 309.8}}}, {"quantity": "the saddle's energy from the gas, in eV", "methods_and_checks": [{"for": ["HfF₄(100)", "LaF₃(0001)", "LiF(100)", "fluorinated wurtzite ZnO(10-10), with 11.9 F per nm²"], "about": "A model of a step in thermal atomic layer etching. Materials and reagents are varied systematically, so this pair needn't be a known or workable etch. A star marks what is bound to the surface. Each gas is the one written molecule, though some would condense or form dimers, as those of Al and Ga do strongly. Plane-wave PAW DFT on slabs in the DFT code, with no zero-point terms. A learned potential proposed the structures, r²SCAN+rVV10 converged them, and any other method is a single point on those. This sort missed our check against the temperatures at which chlorosilanes begin to exchange Cl for F on fluoride powders, which tests only an order. Over 14 cases, the path's highest point over the free reagent in r²SCAN+rVV10 put 16 of 22 like pairs (73%) in the measured order, where the mark was 75% and chance gives 50%. No other reagent or sort of surface was tested. Si(CH₃)₄, which doesn't react, lay above SiCl₄ on 5 of the 5 fluorides that have both values, where the mark was 5 of 6. No single step's measured barrier was found. RPBE has no dispersion term, so can put a state that dispersion binds, as it does a large adsorbed molecule, far too high. The methods' agreement is therefore also counted without it. A search with twice the effort and another seed led DFT to a highest saddle or a product over 0.1 eV lower in 8 of 28 repeated cases (by up to 1.19 eV), and to another sort of outcome in 3. On bare oxides alone, it found a lower one in 4 of 7. "}, {"for": ["α-cristobalite SiO₂(101) with 4.9 F per nm²"], "about": "A model of a step in thermal atomic layer etching. Materials and reagents are varied systematically, so this pair needn't be a known or workable etch. A star marks what is bound to the surface. Each gas is the one written molecule, though some would condense or form dimers, as those of Al and Ga do strongly. Plane-wave PAW DFT on slabs in the DFT code, with no zero-point terms. A learned potential proposed the structures, r²SCAN+rVV10 converged them, and any other method is a single point on those. This sort missed our check against the temperatures at which chlorosilanes begin to exchange Cl for F on fluoride powders, which tests only an order. Over 14 cases, the path's highest point over the free reagent in r²SCAN+rVV10 put 16 of 22 like pairs (73%) in the measured order, where the mark was 75% and chance gives 50%. No other reagent or sort of surface was tested. Si(CH₃)₄, which doesn't react, lay above SiCl₄ on 5 of the 5 fluorides that have both values, where the mark was 5 of 6. No single step's measured barrier was found. RPBE has no dispersion term, so can put a state that dispersion binds, as it does a large adsorbed molecule, far too high. The methods' agreement is therefore also counted without it. A value “on a cluster” is a hybrid's on the slab, corrected to the named method on a cluster that is cut from it, and so isn't independent of that hybrid's. A search with twice the effort and another seed led DFT to a highest saddle or a product over 0.1 eV lower in 8 of 28 repeated cases (by up to 1.19 eV), and to another sort of outcome in 3. On bare oxides alone, it found a lower one in 4 of 7. "}], "members": [{"member": "HfF₄(100)", "note": "No reliable value was found."}, {"member": "LaF₃(0001)", "note": "F* + BF₂Cl → Cl* + BF₃. B goes to a bridging F that isn't bonded to that La atom. The B–F bond forms before the path's start. Any barrier on the way into that adduct is unknown. The path starts after a move of one of the surface's F, whose barrier is unknown. In r²SCAN+rVV10 this path's own products lie 0.3 eV above the saddle. Its own record lists a doubt.", "r²SCAN+rVV10": -1.05, "HSE06-D3(BJ)": -1.07, "rev-vdW-DF2": -0.82, "RPBE": -0.18, "ωB97M-V": -1.08}, {"member": "LiF(100)", "note": "F* + BF₂Cl → Cl* + BF₃. B goes to a bridging F that isn't bonded to that Li atom. A learned potential found a lower route with no saddle. The B–F bond forms before the path's start. A rough scan in DFT found no higher saddle on the way into that adduct. In r²SCAN+rVV10 this path's own products lie 0.6 eV above the saddle. Its path's highest saddle is another motion's."}, {"member": "fluorinated wurtzite ZnO(10-10), with 11.9 F per nm²", "note": "F* + BF₂Cl → Cl* + BF₃. B goes to a bridging F of the same Zn atom. It's on the prepared surface, which can rebuild to a lower form. A path with no barrier was found."}, {"member": "α-cristobalite SiO₂(101) with 4.9 F per nm²", "note": "F* + BF₂Cl → Cl* + BF₃. B goes to a terminal F of the same Si atom.", "r²SCAN+rVV10": 0.97, "CCSD(T) on a cluster": 1.17, "HSE06-D3(BJ)": 1.02, "rev-vdW-DF2": 1.02, "RPBE": 1.57, "ωB97M-V": 1.01}], "agreement": {"margin": 0.03, "all methods but RPBE and CCSD(T) on a cluster": {"on_each_member's_sign": {"agree": 2, "disagree": 0}, "on_each_pair's_order": {"agree": 1, "disagree": 0}}, "all methods": {"on_each_member's_sign": {"agree": 2, "disagree": 0}, "on_each_pair's_order": {"agree": 1, "disagree": 0}}, "HSE06-D3(BJ) against r²SCAN+rVV10": {"on_each_member's_sign": {"agree": 2, "disagree": 0}, "on_each_pair's_order": {"agree": 1, "disagree": 0}, "mean_difference": 0.015, "mean_absolute_difference_as_percent_of_the_mean_size": 3.5, "mean_absolute_difference_in_changes_between_members_as_percent_of_their_mean_size": 3.5}, "rev-vdW-DF2 against r²SCAN+rVV10": {"on_each_member's_sign": {"agree": 2, "disagree": 0}, "on_each_pair's_order": {"agree": 1, "disagree": 0}, "mean_difference": 0.14, "mean_absolute_difference_as_percent_of_the_mean_size": 13.9, "mean_absolute_difference_in_changes_between_members_as_percent_of_their_mean_size": 8.9}, "ωB97M-V against r²SCAN+rVV10": {"on_each_member's_sign": {"agree": 2, "disagree": 0}, "on_each_pair's_order": {"agree": 1, "disagree": 0}, "mean_difference": 0.005, "mean_absolute_difference_as_percent_of_the_mean_size": 3.5, "mean_absolute_difference_in_changes_between_members_as_percent_of_their_mean_size": 3.5}, "RPBE against r²SCAN+rVV10": {"on_each_member's_sign": {"agree": 2, "disagree": 0}, "on_each_pair's_order": {"agree": 1, "disagree": 0}, "mean_difference": 0.735, "mean_absolute_difference_as_percent_of_the_mean_size": 72.8, "mean_absolute_difference_in_changes_between_members_as_percent_of_their_mean_size": 13.4}}}, {"quantity": "the adsorption energy, in eV", "methods_and_checks": [{"for": ["HfF₄(100)", "LaF₃(0001)", "LiF(100)", "fluorinated wurtzite ZnO(10-10), with 11.9 F per nm²"], "about": "A model of a step in thermal atomic layer etching. Materials and reagents are varied systematically, so this pair needn't be a known or workable etch. A star marks what is bound to the surface. Each gas is the one written molecule, though some would condense or form dimers, as those of Al and Ga do strongly. Plane-wave PAW DFT on slabs in the DFT code, with no zero-point terms. A learned potential proposed the structures, r²SCAN+rVV10 converged them, and any other method is a single point on those. This sort missed our check against the temperatures at which chlorosilanes begin to exchange Cl for F on fluoride powders, which tests only an order. Over 14 cases, the path's highest point over the free reagent in r²SCAN+rVV10 put 16 of 22 like pairs (73%) in the measured order, where the mark was 75% and chance gives 50%. No other reagent or sort of surface was tested. Si(CH₃)₄, which doesn't react, lay above SiCl₄ on 5 of the 5 fluorides that have both values, where the mark was 5 of 6. No single step's measured barrier was found. RPBE has no dispersion term, so can put a state that dispersion binds, as it does a large adsorbed molecule, far too high. The methods' agreement is therefore also counted without it. A search with twice the effort and another seed led DFT to a highest saddle or a product over 0.1 eV lower in 8 of 28 repeated cases (by up to 1.19 eV), and to another sort of outcome in 3. On bare oxides alone, it found a lower one in 4 of 7. "}, {"for": ["α-cristobalite SiO₂(101) with 4.9 F per nm²"], "about": "A model of a step in thermal atomic layer etching. Materials and reagents are varied systematically, so this pair needn't be a known or workable etch. A star marks what is bound to the surface. Each gas is the one written molecule, though some would condense or form dimers, as those of Al and Ga do strongly. Plane-wave PAW DFT on slabs in the DFT code, with no zero-point terms. A learned potential proposed the structures, r²SCAN+rVV10 converged them, and any other method is a single point on those. This sort missed our check against the temperatures at which chlorosilanes begin to exchange Cl for F on fluoride powders, which tests only an order. Over 14 cases, the path's highest point over the free reagent in r²SCAN+rVV10 put 16 of 22 like pairs (73%) in the measured order, where the mark was 75% and chance gives 50%. No other reagent or sort of surface was tested. Si(CH₃)₄, which doesn't react, lay above SiCl₄ on 5 of the 5 fluorides that have both values, where the mark was 5 of 6. No single step's measured barrier was found. RPBE has no dispersion term, so can put a state that dispersion binds, as it does a large adsorbed molecule, far too high. The methods' agreement is therefore also counted without it. A value “on a cluster” is a hybrid's on the slab, corrected to the named method on a cluster that is cut from it, and so isn't independent of that hybrid's. A search with twice the effort and another seed led DFT to a highest saddle or a product over 0.1 eV lower in 8 of 28 repeated cases (by up to 1.19 eV), and to another sort of outcome in 3. On bare oxides alone, it found a lower one in 4 of 7. "}], "members": [{"member": "HfF₄(100)", "note": "F* + BF₂Cl → Cl* + BF₃. The gas is bound as an adduct, by its B to the surface's F.", "r²SCAN+rVV10": -0.89, "HSE06-D3(BJ)": -0.61, "rev-vdW-DF2": -0.44, "RPBE": 0.67, "ωB97M-V": -0.84}, {"member": "LaF₃(0001)", "note": "F* + BF₂Cl → Cl* + BF₃. The gas is bound as an adduct, by its B to the surface's F. Its own record lists a doubt.", "r²SCAN+rVV10": -1.38, "HSE06-D3(BJ)": -1.35, "rev-vdW-DF2": -1.11, "RPBE": -0.32, "ωB97M-V": -1.37}, {"member": "LiF(100)", "note": "F* + BF₂Cl → Cl* + BF₃. The gas is bound as an adduct, by its B to the surface's F. Its own record lists a doubt.", "r²SCAN+rVV10": -1.01, "HSE06-D3(BJ)": -1.02, "rev-vdW-DF2": -0.75, "RPBE": -0.13, "ωB97M-V": -0.93}, {"member": "fluorinated wurtzite ZnO(10-10), with 11.9 F per nm²", "note": "F* + BF₂Cl → Cl* + BF₃. The gas is bound as an adduct, by its B to the surface's F. It's on the prepared surface, which can rebuild to a lower form.", "r²SCAN+rVV10": -1.11, "HSE06-D3(BJ)": -0.95, "rev-vdW-DF2": -0.75, "RPBE": 0.13, "ωB97M-V": -1.01}, {"member": "α-cristobalite SiO₂(101) with 4.9 F per nm²", "note": "F* + BF₂Cl → Cl* + BF₃.", "r²SCAN+rVV10": -0.31, "CCSD(T) on a cluster": -0.3, "HSE06-D3(BJ)": -0.27, "rev-vdW-DF2": -0.22, "RPBE": 0.16, "ωB97M-V": -0.3}], "agreement": {"margin": 0.03, "all methods but RPBE and CCSD(T) on a cluster": {"on_each_member's_sign": {"agree": 5, "disagree": 0}, "on_each_pair's_order": {"agree": 9, "disagree": 1}}, "all methods": {"on_each_member's_sign": {"agree": 2, "disagree": 3}, "on_each_pair's_order": {"agree": 7, "disagree": 2, "too_close_to_tell": 1}}, "HSE06-D3(BJ) against r²SCAN+rVV10": {"on_each_member's_sign": {"agree": 5, "disagree": 0}, "on_each_pair's_order": {"agree": 9, "disagree": 1}, "mean_difference": 0.1, "mean_absolute_difference_as_percent_of_the_mean_size": 11.1, "mean_absolute_difference_in_changes_between_members_as_percent_of_their_mean_size": 30.1}, "rev-vdW-DF2 against r²SCAN+rVV10": {"on_each_member's_sign": {"agree": 5, "disagree": 0}, "on_each_pair's_order": {"agree": 9, "disagree": 0, "too_close_to_tell": 1}, "mean_difference": 0.286, "mean_absolute_difference_as_percent_of_the_mean_size": 30.4, "mean_absolute_difference_in_changes_between_members_as_percent_of_their_mean_size": 34.7}, "ωB97M-V against r²SCAN+rVV10": {"on_each_member's_sign": {"agree": 5, "disagree": 0}, "on_each_pair's_order": {"agree": 10, "disagree": 0}, "mean_difference": 0.05, "mean_absolute_difference_as_percent_of_the_mean_size": 5.3, "mean_absolute_difference_in_changes_between_members_as_percent_of_their_mean_size": 10.6}, "RPBE against r²SCAN+rVV10": {"on_each_member's_sign": {"agree": 2, "disagree": 3}, "on_each_pair's_order": {"agree": 7, "disagree": 2, "too_close_to_tell": 1}, "mean_difference": 1.04, "mean_absolute_difference_as_percent_of_the_mean_size": 110.9, "mean_absolute_difference_in_changes_between_members_as_percent_of_their_mean_size": 107.6}}}, {"quantity": "the reaction energy, in eV", "methods_and_checks": [{"for": ["HfF₄(100)", "LaF₃(0001)", "LiF(100)", "fluorinated wurtzite ZnO(10-10), with 11.9 F per nm²"], "about": "A model of a step in thermal atomic layer etching. Materials and reagents are varied systematically, so this pair needn't be a known or workable etch. A star marks what is bound to the surface. Each gas is the one written molecule, though some would condense or form dimers, as those of Al and Ga do strongly. Plane-wave PAW DFT on slabs in the DFT code, with no zero-point terms. A learned potential proposed the structures, r²SCAN+rVV10 converged them, and any other method is a single point on those. This sort missed our check against the temperatures at which chlorosilanes begin to exchange Cl for F on fluoride powders, which tests only an order. Over 14 cases, the path's highest point over the free reagent in r²SCAN+rVV10 put 16 of 22 like pairs (73%) in the measured order, where the mark was 75% and chance gives 50%. No other reagent or sort of surface was tested. Si(CH₃)₄, which doesn't react, lay above SiCl₄ on 5 of the 5 fluorides that have both values, where the mark was 5 of 6. No single step's measured barrier was found. RPBE has no dispersion term, so can put a state that dispersion binds, as it does a large adsorbed molecule, far too high. The methods' agreement is therefore also counted without it. A search with twice the effort and another seed led DFT to a highest saddle or a product over 0.1 eV lower in 8 of 28 repeated cases (by up to 1.19 eV), and to another sort of outcome in 3. On bare oxides alone, it found a lower one in 4 of 7. "}, {"for": ["α-cristobalite SiO₂(101) with 4.9 F per nm²"], "about": "A model of a step in thermal atomic layer etching. Materials and reagents are varied systematically, so this pair needn't be a known or workable etch. A star marks what is bound to the surface. Each gas is the one written molecule, though some would condense or form dimers, as those of Al and Ga do strongly. Plane-wave PAW DFT on slabs in the DFT code, with no zero-point terms. A learned potential proposed the structures, r²SCAN+rVV10 converged them, and any other method is a single point on those. This sort missed our check against the temperatures at which chlorosilanes begin to exchange Cl for F on fluoride powders, which tests only an order. Over 14 cases, the path's highest point over the free reagent in r²SCAN+rVV10 put 16 of 22 like pairs (73%) in the measured order, where the mark was 75% and chance gives 50%. No other reagent or sort of surface was tested. Si(CH₃)₄, which doesn't react, lay above SiCl₄ on 5 of the 5 fluorides that have both values, where the mark was 5 of 6. No single step's measured barrier was found. RPBE has no dispersion term, so can put a state that dispersion binds, as it does a large adsorbed molecule, far too high. The methods' agreement is therefore also counted without it. A value “on a cluster” is a hybrid's on the slab, corrected to the named method on a cluster that is cut from it, and so isn't independent of that hybrid's. A search with twice the effort and another seed led DFT to a highest saddle or a product over 0.1 eV lower in 8 of 28 repeated cases (by up to 1.19 eV), and to another sort of outcome in 3. On bare oxides alone, it found a lower one in 4 of 7. "}], "members": [{"member": "HfF₄(100)", "note": "F* + BF₂Cl → Cl* + BF₃.", "r²SCAN+rVV10": -0.4, "HSE06-D3(BJ)": -0.46, "rev-vdW-DF2": -0.34, "RPBE": -0.2, "ωB97M-V": -0.42}, {"member": "LaF₃(0001)", "note": "F* + BF₂Cl → Cl* + BF₃. Its own record lists a doubt.", "r²SCAN+rVV10": -0.8, "HSE06-D3(BJ)": -0.9, "rev-vdW-DF2": -0.7, "RPBE": -0.49, "ωB97M-V": -0.86}, {"member": "LiF(100)", "note": "F* + BF₂Cl → Cl* + BF₃. The surface after is in the lowest form that was found with the ligand on that atom, and not the path's own. Its own record lists a doubt.", "r²SCAN+rVV10": -0.35, "rev-vdW-DF2": -0.23, "RPBE": -0.1, "HSE06-D3(BJ)": -0.51, "ωB97M-V": -0.39}, {"member": "fluorinated wurtzite ZnO(10-10), with 11.9 F per nm²", "note": "F* + BF₂Cl → Cl* + BF₃. It's on the prepared surface, which can rebuild to a lower form.", "r²SCAN+rVV10": -1.18, "HSE06-D3(BJ)": -1.25, "rev-vdW-DF2": -1.12, "RPBE": -0.98, "ωB97M-V": -1.17}, {"member": "α-cristobalite SiO₂(101) with 4.9 F per nm²", "note": "F* + BF₂Cl → Cl* + BF₃.", "r²SCAN+rVV10": -0.1, "CCSD(T) on a cluster": -0.11, "HSE06-D3(BJ)": -0.19, "rev-vdW-DF2": -0.11, "RPBE": -0.03, "ωB97M-V": -0.14}], "agreement": {"margin": 0.03, "all methods but RPBE and CCSD(T) on a cluster": {"on_each_member's_sign": {"agree": 5, "disagree": 0}, "on_each_pair's_order": {"agree": 9, "disagree": 1}}, "all methods": {"on_each_member's_sign": {"agree": 4, "disagree": 0, "too_close_to_tell": 1}, "on_each_pair's_order": {"agree": 9, "disagree": 1}}, "HSE06-D3(BJ) against r²SCAN+rVV10": {"on_each_member's_sign": {"agree": 5, "disagree": 0}, "on_each_pair's_order": {"agree": 9, "disagree": 1}, "mean_difference": -0.096, "mean_absolute_difference_as_percent_of_the_mean_size": 17.0, "mean_absolute_difference_in_changes_between_members_as_percent_of_their_mean_size": 8.8}, "rev-vdW-DF2 against r²SCAN+rVV10": {"on_each_member's_sign": {"agree": 5, "disagree": 0}, "on_each_pair's_order": {"agree": 10, "disagree": 0}, "mean_difference": 0.066, "mean_absolute_difference_as_percent_of_the_mean_size": 12.4, "mean_absolute_difference_in_changes_between_members_as_percent_of_their_mean_size": 11.5}, "ωB97M-V against r²SCAN+rVV10": {"on_each_member's_sign": {"agree": 5, "disagree": 0}, "on_each_pair's_order": {"agree": 9, "disagree": 0, "too_close_to_tell": 1}, "mean_difference": -0.03, "mean_absolute_difference_as_percent_of_the_mean_size": 6.0, "mean_absolute_difference_in_changes_between_members_as_percent_of_their_mean_size": 6.1}, "RPBE against r²SCAN+rVV10": {"on_each_member's_sign": {"agree": 4, "disagree": 0, "too_close_to_tell": 1}, "on_each_pair's_order": {"agree": 10, "disagree": 0}, "mean_difference": 0.206, "mean_absolute_difference_as_percent_of_the_mean_size": 36.4, "mean_absolute_difference_in_changes_between_members_as_percent_of_their_mean_size": 20.3}}}]}